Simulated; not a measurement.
{"formula": "C12H11CdCl2N5O3", "space_group": "P-1", "property": "vacancy", "of": {"defect": "H vacancy", "site": ["H", "2i", 0.2589, 0.9215, 0.0109], "charge": 0}, "method": {"name": "r²SCAN+rVV10 supercell, relaxed in a fixed cell", "program": "dft", "known_error": "In 25 pure metals the vacancy's energy was 0.3 eV from the measured one on average and up to 1.1 eV off, and five vacancies other than O's in compounds with a gap were 0.2 to 1.1 eV too low; no alloy or metallic compound was checked, and of magnetic compounds only two oxides, whose O vacancies were 0.3 and 0.9 eV too high."}, "notes": ["It is in a supercell of 136 atoms that repeats every 11.5 Å.", "In the compound the chemical potential of H is at most its element's, and wherever it is lower, the vacancy costs less by as much.", "Only the neutral defect was calculated, though in a crystal with a gap a charged one may cost less.", "An element's sites are numbered in the order in which the structure lists them.", "The remaining notes are on the crystal's structure and ground state.", "The gap in r²SCAN+rVV10 is typically 20 to 30% too narrow, by our tests."], "structure": {"cell": {"a": 7.153, "b": 9.149, "c": 11.325, "alpha": 82.58, "beta": 90.02, "gamma": 88.43}, "sites": [["Cd", "2i", 0.2498, 0.4171, 0.4957], ["C", "2i", 0.0755, -0.0003, 0.7284], ["C", "2i", 0.1076, 0.144, 0.6801], ["C", "2i", 0.1283, 0.8873, 0.6631], ["C", "2i", 0.2132, 0.9217, 0.5531], ["C", "2i", 0.2231, 0.5755, 0.076], ["C", "2i", 0.2272, 0.4652, 0.0018], ["C", "2i", 0.2421, 0.0693, 0.511], ["C", "2i", 0.3167, 0.5173, 0.8956], ["C", "2i", 0.3318, 0.8314, 0.0662], ["C", "2i", 0.3369, 0.1101, 0.3976], ["C", "2i", 0.367, 0.6598, 0.9068], ["C", "2i", 0.4713, 0.7624, 0.8233], ["O", "2i", 0.0862, 0.2894, 0.1288], ["O", "2i", 0.1642, 0.2381, 0.9527], ["O", "2i", 0.5039, 0.8901, 0.8353], ["N", "2i", 0.1548, 0.3224, 0.0296], ["N", "2i", 0.1873, 0.1776, 0.5743], ["N", "2i", 0.3072, 0.6928, 0.0175], ["N", "2i", 0.3727, 0.2472, 0.3692], ["N", "2i", 0.4676, 0.3042, 0.2734], ["H", "2i", 0.0103, 0.9755, 0.8147], ["H", "2i", 0.0692, 0.2366, 0.7268], ["H", "2i", 0.1026, 0.7737, 0.6969], ["H", "2i", 0.1651, 0.5759, 0.164], ["H", "2i", 0.2569, 0.836, 0.5002], ["H", "2i", 0.2589, 0.9215, 0.0109], ["H", "2i", 0.2756, 0.8182, 0.156], ["H", "2i", 0.3383, 0.4559, 0.8215], ["H", "2i", 0.3775, 0.0249, 0.3436], ["H", "2i", 0.4796, 0.8558, 0.0693], ["H", "2i", 0.4841, 0.4142, 0.2739], ["Cl", "2i", 0.0463, 0.5256, 0.648], ["Cl", "2i", 0.433, 0.6217, 0.3687]], "relaxed_in": "r²SCAN+rVV10", "starting_structure": "a measured one from the Crystallography Open Database"}, "values": {"formation_energy_with_its_atom_put_in_its_element_eV": 1.93, "the_same_with_no_atom_moved_eV": 2.47, "element_as": "H₂ molecules", "change_of_net_moment_muB": 1.0}, "ground_state": {"method": "r²SCAN+rVV10", "program": "dft", "energy_above_hull_meV_per_atom": 327, "magnetic_order": "none"}, "notes_on_the_results": {"notes": ["Of the sites that DFT relaxed, the cheapest is H6.", "Relaxing moves the nearest atom, C, by 0.07 Å outwards. The distances that shorten by 0.4 Å or more, to under 3.6 Å, are 1 H–O from 2.63 to 2.21 Å, 1 H–O from 4.18 to 3.41 Å, 1 H–H from 2.91 to 2.49 Å and 1 H–H from 4.44 to 3.53 Å. One further H atom moves by 0.9 Å.", "The crystal's gap in r²SCAN+rVV10 is 2.43 eV, and the vacancy leaves 1.0 electrons in it, about 0.8 eV above the valence band.", "A learned potential (PET-OMat) gave DFT its first guesses, and found no other low minimum by pushing the atoms around this vacancy. From the undistorted crystal, DFT reached the same energy. Also relaxed: H10, at the same energy (its largest move is H's 0.99 Å and its highest filled level lies about 0.8 eV above the valence band); H11, 0.21 eV higher (its largest move is H's 0.44 Å). H7 doesn't count, since on relaxing a neighbour moves into the vacancy. Further sites were relaxed only with that potential, which puts H2, H3, H5 and H1 higher, though it can misrank them, but can't rule out H9, H8 and H4.", "The remaining notes are on the crystal's structure and ground state.", "Its volume ends 6% smaller than in the measured structure from which it began. The calculation leaves out thermal and zero-point expansion."]}, "run_times": {"this_property": ["The learned potential PET-OMat, relaxations of a supercell with a vacancy (135 atoms, 11 defect positions): 8.4 min on 16 vCPUs (Intel Xeon).", "r²SCAN+rVV10 relaxation in a fixed cell, 17 runs (8 k-points): from 51 s (135 atoms, 9 steps) to 2.1 min (135 atoms, 10 steps) on 16 vCPUs, summing to 23 min.", "r²SCAN+rVV10 single point, 24 runs: from 16 s (68 atoms, 16 k-points) to 96 s (135 atoms, 8 k-points, spin-polarised) on 16 vCPUs, summing to 19 min.", "Together these used 13 vCPU-hours.", "Its runs, timed or not, include those on the perfect crystal, but not any shared ones behind its element's energy."]}}